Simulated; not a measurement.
{"formula": "CaY2S4", "space_group": "Pnma", "property": "doping limits", "method": {"name": "r²SCAN supercells of the charged native defects, at one k-point, corrected for their size, and set against HSE06's band edges", "program": "VASP 6.6.1, with our DFT code for the band edges and the permittivity, and pydefect 0.10.1 for the correction", "known_error": "Where two crystals' limits differed by 0.75 eV or more, the one with the lower value had reached the higher measured carrier density in 26 of 26 p-type pairs, mostly against three oxides, and 36 of 47 n-type ones, and in wide gaps the limits can be too hopeful by 0.7 eV or more."}, "notes": ["The limits are from vacancies of Ca, Y and S; interstitial Ca, Y and S; the antisites S on Ca, S on Y, Ca on S, Y on S, Y on Ca and Ca on Y. Of the sites of S, only three were calculated. Net charges are in brackets, with any spin. With its electrons paired, each is taken at its usual charges, or, if it has none, at growing charges of both signs, up to one that is too great for it, and beyond 4 only as far as its ions' full charges lead. Unpaired electrons are tried where one of those states has a level for them. A listed state needn't be the defect's stable one anywhere in the gap, and at a high charge may include carriers that the host traps beside it. The supercell has 84 atoms, and its images lie 11.7 Å apart. There, at one mean-value k-point, away from Γ, VASP relaxed 108 defect structures with PBEsol, and then, with r²SCAN, each defect's best at each charge that it held. A relaxation stops, often at its first step in the second functional, once it is predicted to gain under 4 meV more in the first or 8 meV in the second, and that gain is counted. One that runs out of steps may have up to 50 meV left. The size correction (after Kumagai and Oba) uses a static permittivity of 14.3 to 15.5 by axis.", "A limit is the Fermi level at which the first of these native defects costs nothing, and says nothing of whether a dopant dissolves or is shallow.", "The remaining notes are on the crystal's structure and ground state.", "The gap in r²SCAN is typically 20 to 30% too narrow, by our tests."], "caution": "The crystal's structure or ground state is in some doubt; see the notes after the results.", "structure": {"cell": {"a": 12.997, "b": 3.898, "c": 13.133}, "sites": [["Ca", "4c", 0.1298, 0.25, 0.0819], ["Y", "4c", 0.3541, 0.25, 0.2967], ["Y", "4c", 0.3917, 0.25, 0.9168], ["S", "4c", 0.0288, 0.25, 0.8824], ["S", "4c", 0.2442, 0.25, 0.4744], ["S", "4c", 0.2821, 0.25, 0.737], ["S", "4c", 0.4672, 0.25, 0.1173]], "relaxed_in": "r²SCAN", "starting_structure": "a calculated one from the Materials Project"}, "values": {"host_band_gap_eV": 2.47, "p_type_limit_above_valence_band_eV": 1.1, "n_type_limit_below_conduction_band_eV": -0.53, "growth_for_these_limits": "the best for each doping"}, "ground_state": {"method": "r²SCAN", "program": "our DFT code", "energy_above_hull_meV_per_atom": 0, "magnetic_order": "none"}, "notes_on_the_results": {"notes": ["Aligned by the mean electrostatic potential, HSE06's valence-band top lies 0.37 eV below r²SCAN's, and its conduction-band bottom 0.15 eV above r²SCAN's, whose gap is 1.94 eV with the supercell's settings. The chemical potentials are bounded by the crystal's competing phases, calculated in our DFT code with r²SCAN at 0 K. Any lower form of its own formula is ignored.", "p-type limit: 1.10 eV, counted from the valence-band top into the gap. With the Fermi level there, Y on Ca (+) costs nothing. This is in the growth that favours p-type doping most, with chemical potentials, counted from the elements at 0 K, of −4.92 eV for Ca, −6.02 eV for Y and 0.00 eV for S, in equilibrium with elemental S and solid CaS from the Materials Project.", "In that growth, with the Fermi level at the valence-band top, the formation energies, in the order in which the donors would pin it, are −1.10 eV for Y on Ca (+), 0.46 eV for the S vacancy (2+), 1.41 eV for interstitial Y (3+), 0.98 eV for S on Ca (2+), 2.55 eV for Y on S (5+), 2.32 eV for Ca on S (4+), 1.50 eV for interstitial Ca (2+), 3.46 eV for Y on S (4+, spin 1/2), 3.56 eV for Ca on S (3+, spin 1/2), 1.32 eV for S on Y (+), 1.35 eV for S on Ca (+, spin 1/2), 3.38 eV for interstitial Y (2+, spin 1/2), 5.11 eV for Y on S (3+), 5.42 eV for Ca on S (2+), 7.61 eV for Y on S (2+, spin 1/2) and 9.91 eV for Y on S (+, spin 1). Y on Ca (+) has 7 S at 2.81 to 2.95 Å, where Ca had 7 S at 2.88 to 3.04 Å.", "n-type limit: −0.53 eV, counted from the conduction-band bottom into the gap, and so inside the band. Only with the Fermi level there would Ca on Y (−) cost nothing. This is in the growth that favours n-type doping most, with chemical potentials, counted from the elements at 0 K, of −2.21 eV for Ca, −1.96 eV for Y and −2.71 eV for S, in equilibrium with solid Y₅S₆ from Alexandria and solid Y₃S₄ (structure by analogy). The limit depends on how stable solid Y₃S₄ really is, for which only a predicted structure was used.", "In that growth, with the Fermi level at the conduction-band bottom, the formation energies, in the order in which the acceptors would pin it, are 0.53 eV for Ca on Y (−), 1.43 eV for the Ca vacancy (2−), 2.95 eV for the Y vacancy (3−), 5.01 eV for S on Ca (4−), 3.02 eV for interstitial S (2−), 5.20 eV for S on Ca (3−, spin 1/2), 6.05 eV for S on Y (3−), 4.40 eV for the Y vacancy (2−, spin 1/2), 5.38 eV for S on Ca (2−), 3.57 eV for interstitial S (−, spin 1/2), 7.36 eV for S on Y (2−, spin 1/2), 6.77 eV for S on Ca (−, spin 1/2) and 7.82 eV for S on Y (−). Ca on Y (−) has 6 S at 2.78 to 2.92 Å, where Y had 6 S at 2.71 to 2.81 Å.", "HSE06 often falls short in a gap this wide. DD-RSH-CAM, a hybrid whose exact exchange follows the crystal's screening in r²SCAN, puts the band edges 3.0 eV apart, by our DFT code and without spin–orbit coupling. With its edges in place of HSE06's, the same defects would give a p-type limit of 1.34 eV and an n-type limit of −0.26 eV. In our tests on four oxides and nitrides, published n-type limits lay within about 0.2 eV of DD-RSH-CAM's, and three p-type ones between the two hybrids'.", "S on Ca (4+), S on Ca (3+), S on Y (3+) and S on Y (2+) are left out, since each doesn't hold that charge here, and takes electrons from the valence band or from distant atoms. The S vacancy (2−), the S vacancy (−), S on Y (5−), S on Y (4−), Ca on S (2−), Ca on S (−) and Y on S (−) are left out, since each doesn't hold that charge here, and gives electrons to the conduction band or to distant atoms. Whether a defect holds a charge was tested only in PBEsol or r²SCAN, so a state that is left out might be held with the Fermi level between r²SCAN's band edge and HSE06's. The n-type limit lies beyond r²SCAN's own band edge, so such a state could pin the Fermi level sooner.", "The remaining notes are on the crystal's structure and ground state.", "Learned potentials relaxed some other structures of this formula and put them higher, and DFT didn't calculate them, so one may still be lower."]}, "run_times": {"this_property": ["Our DFT code, r²SCAN single point (28 atoms, 20 k-points): 20 s on 4 vCPUs (AMD EPYC).", "Our DFT code, HSE06 single point (28 atoms, 24 k-points): 3.9 min on 32 vCPUs (AMD EPYC).", "Our DFT code, r²SCAN single point with band energies (28 atoms, 32 k-points, bands at 4 k-points): 10 s on 16 vCPUs (AMD EPYC).", "Our DFT code, r²SCAN DFPT Γ-point phonons, permittivity and Born charges with their ground state (28 atoms, 24 k-points, further k-points of its own for the field's response): 3.6 min on 16 vCPUs (AMD EPYC).", "pydefect, finite-size charge corrections, 138 runs: 2 to 3 s each on 4 vCPUs, summing to 5.0 min.", "Our DFT code, r²SCAN DFPT permittivity and Born charges with their ground state (28 atoms, 24 k-points, further k-points of its own for the field's response): 6 s on one H100 GPU.", "Our DFT code, RPA@r²SCAN dielectric matrix at one q-point with its ground state (28 atoms, 2 k-points, 2,775 empty bands, 100 eV screening cutoff): 3.7 min on 16 vCPUs (AMD EPYC).", "Our DFT code, DD-RSH-CAM single point (28 atoms, 24 k-points): 3.8 min on 32 vCPUs (AMD EPYC).", "Its runs, timed or not, include those on the perfect crystal, and any on an element, but not those behind its hull of competing phases."]}}